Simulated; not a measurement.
{"formula": "Sr2Pd6AlP", "space_group": "R-3m", "property": "electric field gradients and quadrupole couplings", "method": {"name": "r²SCAN", "program": "dft", "known_error": "In our tests on 74 crystals, 83 quadrupole couplings of various elements lay typically 10% from the measured ones, and within 25% four times in five, though small ones can be far off."}, "notes": ["The gradients are for atoms at rest. Vzz is the tensor's principal value of largest size. A coupling is the size of eQVzz/h, for the isotope's tabulated quadrupole moment Q (Stone, IAEA, INDC(NDS)-0833, 2021)."], "caution": "Some of these results are doubtful; see the notes after them.", "structure": {"cell": {"a": 6.411, "c": 17.14}, "sites": [["Sr", "6c", 0, 0, 0.2797], ["Pd", "18h", 0.1419, 0.8581, 0.112], ["Al", "3a", 0, 0, 0], ["P", "3b", 0, 0, 0.5]], "relaxed_in": "r²SCAN", "starting_structure": "a calculated one from the Alexandria database"}, "values": {"sites": {"Sr": {"Vzz_1e21_V_per_m2": -1.01, "asymmetry": 0.0, "isotope": "87Sr", "quadrupole_coupling_size_MHz": 7.45, "highest_NQR_line_MHz": 1.24}, "Pd": {"Vzz_1e21_V_per_m2": null}, "Al": {"Vzz_1e21_V_per_m2": -5.97, "asymmetry": 0.0, "Vzz_axis": "along c", "isotope": "27Al", "quadrupole_coupling_size_MHz": 21.2, "highest_NQR_line_MHz": 6.35}, "P": {"Vzz_1e21_V_per_m2": 2.7, "asymmetry": 0.0}}}, "ground_state": {"method": "r²SCAN", "program": "dft", "energy_above_hull_meV_per_atom": 64, "magnetic_order": "none"}, "notes_on_the_results": {"notes": ["In 10²¹ V/m², Vzz comes out as −10.6 (asymmetry 0.60) at Pd. That isn't given as a value, since it's what is left of large parts that cancel, on which our codes have disagreed.", "By Löwdin's projections, Al's p orbital along the axis of Vzz holds 1.01 electrons, and the two across it 0.64 each on average. These counts move charge from anions to cations, so they compare only between sites with like neighbours, and to about 0.03 electron. In our tests such counts followed large changes of a gradient, but not always those of about 10%.", "At Sr and P, a coarser mesh of k-points may change the gradient by up to a quarter, or by 0.04 × 10²¹ V/m² where it is small.", "The remaining notes are on the crystal's structure and ground state.", "The ground state's bands, in r²SCAN, touch or overlap only slightly, and that functional can close a real gap."]}, "run_times": {"this_property": ["r²SCAN single point with electric field gradients, 2 runs (10 atoms): 11 s (1,024 k-points) and 16 s (13×13×13 k-mesh) on 16 vCPUs (AMD EPYC).", "r²SCAN single point (10 atoms, 448 k-points): 31 s on 4 vCPUs (AMD EPYC).", "Together these used 9.3 vCPU-minutes."]}}